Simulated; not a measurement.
{"formula": "TiV2", "space_group": "I4/mmm", "property": "magnetocrystalline anisotropy and orbital moments", "method": {"name": "r²SCAN with spin–orbit coupling, in the projected form, by second variation, summed by tetrahedra", "program": "dft", "known_error": "On 20 ferromagnetic metals in our tests, given their measured structures and orders, it had the measured easy direction for 16 and the anisotropy constant within a factor of two for 10, but another order can reverse its sign. r²SCAN has no unique form for spins that can tilt. On 60 random magnets with small cells, in the DFT code but with smearing, older PAW data and coarser k-meshes, the spin–orbit part in its multicollinear form, which we trust less, differed from the projected form's by a median of 21%, and had the other sign for 6. In the projected form, second variation came within 10% of self-consistent runs for 56 of the 58 of those that had both."}, "notes": ["In the calculated order, spins are opposed in half of the V–V pairs at 2.68 Å and in all at 3.12 Å. The real crystal's pattern can be another.", "The anisotropy is for 0 K, and includes the dipolar energy. We haven't tested the orbital moments against measurements.", "The remaining notes are on the crystal's structure and ground state.", "r²SCAN can give a metal moments that are too large, or that the real one lacks, and can choose the wrong order.", "r²SCAN's large moments on V made several metals' volumes over 5% too large in our tests."], "caution": "The crystal's structure or ground state is in some doubt; see the notes after the results.", "structure": {"cell": {"a": 3.118, "c": 9.501}, "sites": [["Ti", "2a", 0, 0, 0], ["V", "4e", 0, 0, 0.3306]], "relaxed_in": "r²SCAN", "starting_structure": "a calculated one from the Alexandria database"}, "values": {"anisotropy_constant_MJ_per_m3": 0.089, "anisotropy_energy_meV_per_magnetic_atom": 0.013, "easy_axis": "[1 −1 0]", "hard_axis": "[110]", "direction_is_clear_of_the_k_point_error": true, "orbital_moments_μB": {"spins along [1 −1 0]": {"V": -0.019}, "spins along c": {"V": -0.02}}}, "ground_state": {"method": "r²SCAN", "program": "dft", "energy_above_hull_meV_per_atom": 0, "magnetic_order": "antiferromagnetic"}, "notes_on_the_results": {"notes": ["Spin–orbit coupling is added to the collinear state by second variation. In r²SCAN the spin moments within atomic spheres are V ±1.78 μB.", "The easiest direction is [1 −1 0]. Spins along c cost 0.0128 meV per magnetic atom more, and along [110], the hardest, 0.0234. The barrier between the first two is K = 0.089 MJ/m³, to within about 0.005 from the k-points and how they are summed. The order has less symmetry than the crystal, and this is for the domain whose spins are reversed by the shortest step along [1 −1 1] and kept by that along [111].", "In meV per magnetic atom, the energy along c less that along [1 −1 0] is made of +0.0023 from spin–orbit coupling in second variation with smearing, +0.0003 from removing the smearing and +0.0102 from the dipolar fields between the atoms (without a sample's shape). Half the change in each element's spin–orbit energy is Ti −0.0038, V +0.0060. That splits what two elements cause together equally between them, and would add up to the first part if second order were exact.", "Orbital moments are means over a site's atoms, projected on orthogonalised (Löwdin) atomic orbitals, in second variation, and positive where parallel to the atom's spin.", "The dipolar part is summed over the spin density of the run without spin–orbit coupling. It leaves out each atom's field on itself, taking an atom to be all the points that lie nearest to it. With touching spheres as the atoms, it would be +0.0108 meV per magnetic atom, in place of +0.0102.", "In its projected form, r²SCAN sees the spin density only along the direction that is being tested, so a tilt of the spins away from that direction has no exchange field.", "The finest k-mesh has 4,608 points. The directions' energies are summed on it by tetrahedra, which have no smearing but converge more slowly with the k-mesh. The density, the spin and orbital moments and the elements' shares have a Gaussian smearing of 0.1 eV. The PAW data and the cutoff, of 429 eV, are the defaults of the DFT code.", "The remaining notes are on the crystal's structure and ground state.", "In its magnetic order, a distortion strains the crystal by up to 1.7%, which is averaged out in the structure that is given."]}, "run_times": {"this_property": ["r²SCAN single point (6 atoms, 576 k-points, spin-polarised): 23 s on 4 vCPUs (Intel Xeon).", "NumPy and SciPy, dipolar sum over the spin density: 4 s on 4 vCPUs (Intel Xeon).", "r²SCAN single point with force-theorem magnetic anisotropy, continued from the converged state (6 atoms, 576 k-points, 4,608-point k-mesh for the non-self-consistent bands, spin-polarised): 3.3 min on 4 vCPUs (Intel Xeon).", "Together these used 15 vCPU-minutes."]}}